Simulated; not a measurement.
{"material": "amorphous Hf₉₁Sc₉ oxynitride with 29% N", "nominal_atomic_percent": {"Hf": 33.61, "N": 18.29, "O": 44.78, "Sc": 3.32}, "how_its_cells_were_made": "The learned potential PET-MAD-S 1.6 cooled 6 melts of about 102 atoms (starting temperature 4400 to 4500 K) at 96 to 300 K/ps, with its pressure corrected to DFT's, to 45% of their starting temperature, and then to 300 K in a few ps. VASP, in r²SCAN+rVV10 without spin, then relaxed each glass's atoms and volume at 0 K. Springs kept the hot anions from pairing. So fast a quench leaves more disorder than a real glass has, and the composition may really crystallise or unmix.", "cell": "Number 5 of 6. One cell's values scatter about the glass's.", "atoms_in_the_cell": {"Hf": 35, "N": 19, "O": 46, "Sc": 3}, "structure": {"method": "A learned potential's quench, last relaxed in r²SCAN+rVV10 by our DFT code.", "cubic_cell_side_angstrom": 10.839, "positions_angstrom": {"Hf": [[8.05, 0.22, 8.33], [9.41, 3.65, 8.16], [3.36, 9.85, 7.12], [2.21, 7.7, 9.99], [1.8, 7.5, 4.23], [9.76, 1.23, 5.7], [0.0, 9.28, 7.26], [10.77, 7.68, 1.66], [6.11, 1.35, 4.96], [0.2, 3.55, 3.9], [10.13, 6.36, 9.55], [4.6, 1.78, 7.8], [2.07, 5.12, 1.54], [10.65, 10.64, 3.04], [2.3, 1.93, 0.13], [3.8, 6.6, 6.92], [4.6, 7.13, 1.49], [4.85, 9.17, 4.26], [3.96, 4.47, 9.84], [10.0, 2.84, 0.38], [7.15, 7.68, 7.65], [1.15, 1.31, 8.1], [8.18, 9.51, 5.13], [6.88, 2.83, 9.87], [2.8, 1.24, 4.85], [3.76, 4.3, 4.33], [2.61, 9.77, 1.78], [5.36, 10.55, 10.29], [10.71, 10.41, 10.72], [1.24, 4.55, 6.73], [7.47, 5.49, 0.93], [8.0, 8.45, 0.04], [7.68, 0.22, 2.0], [6.9, 6.5, 4.41], [9.75, 6.53, 5.94]], "N": [[7.2, 5.18, 2.9], [1.06, 6.35, 2.77], [6.17, 1.11, 8.88], [4.41, 2.37, 3.88], [0.09, 2.73, 6.96], [8.72, 2.0, 9.33], [9.1, 6.77, 0.72], [7.75, 6.0, 6.3], [4.54, 0.33, 5.97], [3.37, 6.15, 0.08], [1.84, 0.13, 6.51], [7.79, 0.56, 6.23], [0.98, 9.05, 3.19], [8.88, 8.65, 6.98], [0.09, 5.12, 5.11], [10.43, 5.46, 7.66], [2.81, 2.38, 9.02], [9.43, 9.46, 1.55], [1.19, 8.9, 0.46]], "O": [[3.43, 8.19, 2.91], [3.45, 10.62, 3.53], [5.19, 3.59, 8.52], [2.61, 5.76, 5.46], [6.37, 7.14, 0.55], [2.69, 3.09, 5.84], [0.42, 1.51, 10.11], [8.66, 7.64, 4.31], [0.66, 1.47, 4.2], [7.58, 4.26, 8.49], [3.66, 3.33, 0.74], [0.84, 6.32, 0.08], [6.32, 1.32, 0.59], [10.01, 3.78, 2.27], [2.82, 5.29, 8.11], [10.05, 0.37, 7.59], [3.92, 5.49, 2.65], [10.01, 4.35, 9.91], [5.17, 5.51, 5.38], [3.79, 0.61, 0.84], [2.08, 3.77, 3.21], [3.53, 8.31, 5.62], [3.2, 8.08, 8.2], [1.14, 3.49, 0.67], [5.87, 2.78, 6.3], [8.79, 0.27, 3.75], [6.81, 1.91, 2.99], [5.84, 4.51, 10.77], [5.49, 6.37, 7.93], [9.38, 1.14, 1.31], [8.02, 3.49, 0.76], [0.64, 7.83, 5.93], [5.8, 7.73, 3.23], [6.63, 9.71, 0.92], [6.61, 9.29, 9.06], [9.12, 2.88, 4.67], [1.05, 10.21, 8.94], [1.19, 0.5, 1.53], [0.46, 7.79, 8.76], [3.94, 10.74, 8.77], [10.25, 10.1, 5.26], [9.09, 9.83, 9.72], [3.92, 8.82, 0.34], [8.24, 7.1, 9.22], [6.46, 10.33, 3.81], [6.33, 8.47, 5.77]], "Sc": [[6.3, 4.66, 7.02], [8.14, 3.4, 2.98], [4.94, 2.16, 1.9]]}}, "density": {"method": "The volume that VASP's r²SCAN+rVV10 gave after the learned potential's quench.", "known_error": "It was 4% from the measured density (root mean square) in 45 oxide glasses and dense films.", "g_per_cm3": 9.63}, "thermal_conductivity": {"method": "Calculated by the harmonic theory of Allen and Feldman, in r²SCAN+rVV10 without spin, by our plane-wave PAW DFT code. That relaxed the cell's atoms again at its volume, to 0.003 eV/Å, and found its force constants by perturbation theory, at 500 eV and Γ. They were interpolated to 4×4×4 wavevectors, with the long-ranged forces of the Born charges. A mode's diffusivity sums its couplings to the others by the heat flux, and we gave that sum's delta function a Gaussian's standard deviation of 1.1 meV, which is four spacings of the lower half of the modes. The modes have Bose–Einstein statistics, and the structure is frozen at every temperature. Anharmonicity, the long free paths of sound waves, any electrons' heat and a film's interfaces are left out.", "known_error": "It usually reads low, and it failed its check on films. For about 55 bulk oxide glasses at room temperature, it gave a median 0.8 of the measured value, and 0.65 to 1.1 for eight in ten. About a quarter of those were measured as diffusivities, which we multiplied by our own heat capacities. For 19 oxide and nitride films the median was 0.8 too, but that range was 0.5 to 1.6, and it predicted the changes between one laboratory's films no better than assuming none. In–Zn and In–Ga–Zn oxides read 0.45 to 0.75, and no oxide of Hf or Zr could be checked. Other temperatures are nearly unchecked, and the cold values can be much lower still, as Si₃N₄'s was at 100 K.", "at_300_k_w_per_m_k": 0.827, "along_x_y_and_z_at_300_k_w_per_m_k": [0.848, 0.848, 0.783], "by_temperature_w_per_m_k": {"100 K": 0.403, "150 K": 0.555, "200 K": 0.674, "250 K": 0.763, "300 K": 0.827, "400 K": 0.907, "500 K": 0.952, "600 K": 0.98}}, "dielectric_response": {"method": "Perturbation theory in r²SCAN+rVV10 by our DFT code, on a shifted 2×2×2 mesh, with the ions' part from the harmonic modes at Γ. One soft mode can dominate that part in a cell.", "known_error": "These weren't themselves checked against measurements. In 356 oxide cells both constants were a median 2% above those of a method in VASP, whose static constant erred by about 25% against measured oxides. That one was 1.6 to 1.8 times too high for five of nine films with much La or Zr, and only 0.4 to 0.6 of the four highest measured constants, those of Nb₂O₅, SrTa₂O₆, LaLuO₃ and a bismuth borate.", "electronic_dielectric_constant": 5.38, "static_dielectric_constant": 22.0, "mean_born_charges_e": {"Hf": 4.88, "N": -3.2, "O": -2.65, "Sc": 3.85}}, "notes_on_the_results": {"remarks": ["1 of the 6 melts showed Bragg peaks at first, and ended amorphous only when cooled again, faster."]}, "run_times": ["r²SCAN+rVV10 relaxation, perturbation theory with a field and Allen–Feldman sums in our DFT code (103 atoms): 1,215 s on 16 vCPUs (AMD EPYC)."]}